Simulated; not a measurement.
{"film": "amorphous SnO₂", "gas": "He", "method": "Plane-wave PAW DFT in VASP 6.6.1, at Γ, in fixed periodic cells with one neutral molecule or atom of the gas. The learned potential PET-MAD-S 1.6, with D3, proposed the sites and paths, and chose the optimiser's steps. Any structure here was then relaxed on r²SCAN+rVV10's own forces, with a cutoff of 400 eV and VASP's standard PAW datasets for most non-metals. Those settings also gave the vibrations, and leave multiple bonds such as N₂'s about 1% too long. Energies are single points at those structures, with more accurate datasets and a cutoff of 600 eV, in r²SCAN+rVV10, rev-vdW-DF2, PBE0-D3(BJ) and r²SCAN. The last lacks long-range dispersion, and any of them may prefer another site or path than the first's. Spin is assumed to be absent. Energies have no zero-point or thermal term, unless they say so.", "cells": "The film is modelled by 6 periodic cells, with no surface, which were chosen from 8 for a low energy and a wide gap. First the learned potential PET-MAD-S 1.6 quenched them from the melt at a median of about 60 K/ps, with springs to keep hot anions from pairing. r²SCAN, in an earlier build of our DFT code, then aged each by keeping whichever of over 100 local disturbances lowered it, and r²SCAN+rVV10 relaxed it to zero stress. This case tried 5 of them, with their atoms relaxed again in VASP.", "check_against_measurements": "This case has no verdict of its own. r²SCAN+rVV10's medians, with zero-point energy, were compared with measurements by marks that were set beforehand. For He, Ne, H₂, O₂, Ar and N₂ in plain, melt-quenched amorphous SiO₂ they're 0.07 eV from silica glass's heats of solution on average, and five bind too strongly. That passes the mark of 0.1 eV, but is 64% of their mean size, so it shows little more than that they're small. SiO₂ of ordinary density that was built by bond switching does the same.", "known_errors": "These are in r²SCAN+rVV10, with percentages of the values' mean size. A case's cells scatter by 0.12 eV (33%) on average, as a standard deviation, so a median of five is itself rough. In cells of 22 films, nearly all of light elements, eight k-points, relaxing at the final settings, or single points in a second code (our DFT code) each moved the value by at most 0.006 eV (under 2%) on average, as did eight copies of the cell with one molecule, in the learned potential. A harder search from another seed found a site more than 0.05 eV lower in 1 of 30 cells, by 0.38 eV (57% of that one).", "film_alone": {"atoms_in_a_cell": {"O": 70, "Sn": 35}, "density_g_per_cm3": 6.69, "median_gap_at_Γ_eV": {"r²SCAN+rVV10": 1.2, "rev-vdW-DF2": 0.68, "PBE0-D3(BJ)": 2.98, "r²SCAN": 1.22}}, "definitions": "A cell's energy of solution is that of moving one molecule or atom from the vacuum to the lowest site found in that cell, and is negative where it binds. The gas has to stay whole, with no new covalent bond, though it may bind to a metal's ion, and H₂O, NH₃, HF and H₂ to any cation. The potential relaxed it from dozens of starts in each cell, and r²SCAN+rVV10 from the lowest few of those. A real film also has rare sites that cells so small lack, which could hold the first of a gas more tightly. The gas's vibrations are harmonic, with the film held. One whose force constant is negative or under 0.05 eV/Å² is listed as soft, and is raised to that wherever it's used. The film's strain energy is that of its atoms as they stand, with the gas taken away, minus the relaxed film's. Two of the film's atoms count as bonded up to 0.33 Å beyond their covalent radii's sum, but not a metal to a metal, Si or Ge, nor two cations that only share an edge. A bond is listed as broken or made only if their distance also changes by more than 0.5 Å.", "cells_with_a_value": 5, "median_energy_of_solution_eV": {"r²SCAN+rVV10": 0.27, "rev-vdW-DF2": 0.33, "PBE0-D3(BJ)": 0.25, "r²SCAN": 0.34}, "methods_with_dispersion_agree": {"on_the_sign": true, "spread_eV": 0.08, "as_a_percent_of_r²SCAN+rVV10's": 30}, "r²SCAN+rVV10's_median_with_the_gas's_zero-point_energy_eV": 0.33, "by_cell": {"cell 1": {"energy_above_the_free_gas_eV": {"r²SCAN+rVV10": 0.35, "rev-vdW-DF2": 0.58, "PBE0-D3(BJ)": 0.25, "r²SCAN": 0.4}, "r²SCAN+rVV10": {"zero-point_energy_above_the_free_gas's_eV": 0.06, "gas's_wavenumbers_per_cm": [210, 270, 460], "nearest_contacts_Å": "He···O 2.33, He···Sn 2.47, He···O 2.51, He···O 2.54, He···O 2.58, He···O 2.58", "gas's_Bader_charge": -0.03, "from_its_centre_to_the_untouched_film's_nearest_atom_Å": 1.52, "film's_largest_move_Å": "O 0.86", "film's_strain_energy_eV": 0.09, "part_of_that_which_stays_once_the_film_is_relaxed_without_the_gas_eV": 0.04, "film's_bonds_changed": {"made": {"Sn–O": 1}}, "film's_atoms_within_4_Å_of_that_centre": "O -1.66 1.38 -0.87; Sn 1.70 -1.79 -0.02; O -0.85 0.45 2.32; O 0.45 -1.95 1.57; O 1.07 -1.32 -1.93; O 0.78 2.34 0.77; O 2.67 -0.08 -0.19; Sn -2.69 -0.30 -0.79; Sn -0.47 3.11 -0.54; O 1.98 0.90 2.38; O -2.37 -2.25 -0.32; Sn 2.79 1.70 0.61; O 0.24 -3.30 -0.57; O -3.25 0.21 1.12; Sn 0.36 2.05 2.80; Sn -0.34 -1.38 3.36; Sn -1.07 -3.39 0.96; O -1.96 -2.25 2.43; O 1.00 3.20 -1.93"}}, "cell 2": {"energy_above_the_free_gas_eV": {"r²SCAN+rVV10": 0.43, "rev-vdW-DF2": 0.49, "PBE0-D3(BJ)": 0.44, "r²SCAN": 0.5}, "r²SCAN+rVV10": {"zero-point_energy_above_the_free_gas's_eV": 0.06, "gas's_wavenumbers_per_cm": [160, 300, 490], "nearest_contacts_Å": "He···O 2.27, He···O 2.30, He···O 2.52, He···O 2.54, He···O 2.72, He···O 2.74", "gas's_Bader_charge": -0.03, "from_its_centre_to_the_untouched_film's_nearest_atom_Å": 1.9, "film's_largest_move_Å": "O 0.41", "film's_strain_energy_eV": 0.14, "film's_bonds_changed": "none", "film's_atoms_within_4_Å_of_that_centre": "O 1.22 -0.86 -1.71; O -1.77 1.39 0.49; O 1.10 -1.93 1.19; O 1.73 0.70 1.73; O -2.12 -1.68 0.29; O -1.08 -0.19 2.50; Sn -0.80 -2.07 1.79; O 0.30 2.04 -2.06; O 0.43 2.75 0.95; O -1.92 -0.02 -2.24; Sn -2.92 0.15 -0.45; Sn 0.20 1.50 2.67; Sn -1.01 2.95 -0.43; Sn 2.09 -2.27 -0.69; Sn 2.07 0.78 -2.42; O 2.95 1.69 -0.85; O 0.22 -3.46 -0.74; Sn 2.66 -0.97 2.19; O 3.56 -1.11 0.36; Sn -1.23 1.64 -3.39"}}, "cell 3": {"energy_above_the_free_gas_eV": {"r²SCAN+rVV10": 0.11, "rev-vdW-DF2": 0.15, "PBE0-D3(BJ)": 0.13, "r²SCAN": 0.18}, "r²SCAN+rVV10": {"zero-point_energy_above_the_free_gas's_eV": 0.05, "gas's_wavenumbers_per_cm": [160, 240, 360], "nearest_contacts_Å": "He···O 2.47, He···O 2.52, He···O 2.54, He···O 2.61, He···O 2.71, He···O 2.79", "gas's_Bader_charge": -0.02, "from_its_centre_to_the_untouched_film's_nearest_atom_Å": 2.41, "film's_largest_move_Å": "O 0.06", "film's_strain_energy_eV": 0.01, "film's_bonds_changed": "none", "film's_atoms_within_4_Å_of_that_centre": "O -1.73 0.02 -1.76; O 1.88 -0.56 1.58; O 1.36 -2.10 -0.47; O 1.46 2.17 0.04; O -0.80 0.69 2.50; O -1.21 -1.83 1.72; Sn -1.22 2.04 -1.73; O -1.18 2.75 0.12; Sn -2.51 -0.43 1.94; Sn 2.94 1.05 0.76; O 0.68 2.11 -2.37; Sn -1.32 -1.97 -2.37; O 2.95 0.83 -1.39; Sn 1.00 0.13 3.28; O -1.39 -3.28 -0.77; Sn 2.32 -2.56 1.17; O 0.61 -2.28 -2.83; O -3.68 -0.56 0.02; O 2.16 1.75 2.56; Sn 0.49 3.81 0.63"}}, "cell 4": {"energy_above_the_free_gas_eV": {"r²SCAN+rVV10": 0.27, "rev-vdW-DF2": 0.33, "PBE0-D3(BJ)": 0.28, "r²SCAN": 0.34}, "r²SCAN+rVV10": {"zero-point_energy_above_the_free_gas's_eV": 0.06, "gas's_wavenumbers_per_cm": [280, 340, 390], "nearest_contacts_Å": "He···O 2.39, He···O 2.45, He···O 2.50, He···O 2.52, He···O 2.54, He···O 2.56", "gas's_Bader_charge": -0.03, "from_its_centre_to_the_untouched_film's_nearest_atom_Å": 2.34, "film's_largest_move_Å": "O 0.05", "film's_strain_energy_eV": 0.02, "film's_bonds_changed": "none", "film's_atoms_within_4_Å_of_that_centre": "O -1.85 -0.80 1.28; O 2.34 -0.10 0.72; O 0.92 -1.40 -1.86; O -0.28 1.49 2.02; O -1.98 0.89 -1.32; O 0.41 2.39 -0.81; Sn -0.86 -0.37 -2.52; O 0.16 -2.67 0.65; Sn 1.95 -1.96 0.02; O -2.12 -1.54 -1.55; Sn 1.70 0.91 2.42; Sn -3.34 -0.40 -0.23; Sn -1.57 2.85 -1.20; O 0.34 1.04 -3.33; Sn -2.19 0.58 2.74; Sn -1.18 -2.50 2.39; O 0.95 -0.64 3.48; Sn 1.77 2.29 -2.25; Sn 0.17 3.42 1.54; O 2.08 2.71 1.60; O -3.63 1.02 1.20"}}, "cell 5": {"energy_above_the_free_gas_eV": {"r²SCAN+rVV10": -0.02, "rev-vdW-DF2": -0.02, "PBE0-D3(BJ)": -0.02, "r²SCAN": 0.04}, "r²SCAN+rVV10": {"zero-point_energy_above_the_free_gas's_eV": 0.02, "gas's_wavenumbers_per_cm": ["soft", 100, 230], "nearest_contacts_Å": "He···O 2.71, He···O 2.74, He···O 2.79, He···O 2.91, He···O 3.19, He···O 3.23", "gas's_Bader_charge": -0.02, "from_its_centre_to_the_untouched_film's_nearest_atom_Å": 2.7, "film's_largest_move_Å": "O 0.02", "film's_strain_energy_eV": 0.0, "film's_bonds_changed": "none", "film's_atoms_within_4_Å_of_that_centre": "O 1.67 -1.22 -1.75; O -0.53 2.50 0.97; O -1.72 0.29 2.18; O -1.63 -1.37 -1.98; O 2.48 -1.47 1.35; O -0.13 -3.09 -0.91; O 1.44 1.53 2.52; O 2.83 1.74 0.36; O 1.70 1.94 -2.25; Sn 1.39 2.98 1.03; Sn -0.43 1.45 3.20; Sn 0.12 -2.24 -2.75; Sn -2.19 -2.84 -0.55; O -1.92 -2.77 1.43; Sn 2.84 -2.35 -0.50; Sn -1.54 -1.54 3.05; O -0.80 1.79 -3.37; O 0.27 -2.72 2.80; Sn 2.29 0.16 -3.19"}}}, "run_times": ["r²SCAN+rVV10 relaxation and vibrations of the free gas, in VASP (1 atoms): 45 s on 16 vCPUs (AMD EPYC).", "single points in r²SCAN+rVV10, then rev-vdW-DF2, then r²SCAN, then PBE0-D3(BJ), in VASP, 16 runs (1 to 106 atoms): 185 to 12,898 s each on 16 vCPUs (AMD EPYC, Intel Xeon).", "r²SCAN+rVV10 relaxation of the film alone, in VASP, 11 runs (105 atoms): 371 to 1,419 s each on 16 vCPUs (AMD EPYC, Intel Xeon).", "the search for sites and paths with the learned potential PET-MAD-S 1.6, 5 runs (106 atoms): 818 to 2,574 s each on 16 vCPUs (AMD EPYC, Intel Xeon).", "r²SCAN+rVV10 relaxation of the gas at a site, in VASP, 16 runs (106 atoms): 312 to 1,206 s each on 16 vCPUs (AMD EPYC, Intel Xeon).", "r²SCAN+rVV10 search for the saddle at a top, in VASP, 21 runs (106 atoms): 594 to 2,405 s each on 16 vCPUs (AMD EPYC, Intel Xeon).", "r²SCAN+rVV10 relaxations from both sides of the highest top, in VASP, 5 runs (106 atoms): 2,188 to 4,294 s each on 16 vCPUs (AMD EPYC, Intel Xeon).", "single points in r²SCAN+rVV10, in VASP, 10 runs (105 atoms): 632 to 1,674 s each on 16 vCPUs (AMD EPYC, Intel Xeon).", "r²SCAN+rVV10 vibrations of the gas in the held film, in VASP, 10 runs (106 atoms): 563 to 1,095 s each on 16 vCPUs (AMD EPYC, Intel Xeon)."]}